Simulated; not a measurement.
{"step": "Al(acac)I* → AlI* + acac*", "abbreviations": {"acac": "acetylacetonate, C5H7O2"}, "face": "η₂-CuAl(001)", "about": "Part of a network of reactions for the thermal atomic layer deposition of CuAl on itself. The slab was cut from the crystal at rev-vdW-DF2's lattice (a = 12.064, b = 4.085, c = 6.914 Å), and is 11.3 Å thick, with its lowest 70% of atoms held and Al and Cu outermost. That cell is monoclinic, with β = 124.9°. In rev-vdW-DF2 it had the lowest surface energy of 43 endings of 6 low-index faces that aren't polar, each in its smallest cell, at chemical potentials midway between those of the film's equilibria with its two neighbouring solids. In rev-vdW-DF2's tests of this slab with Cl, CO and an adatom, a finer k-mesh than the energies' moved an energy of adsorption by up to 0.02 eV (1.6%), a wider cell (where the site was the same) by 0.01 eV (1.1%), and more held layers by 0.05 eV (3.6%), where the percentages are of those energies' mean size. The film is taken to be this form of the crystal, though it may grow in another, or be amorphous.", "method": "Plane-wave PAW DFT in our DFT code. rev-vdW-DF2 made the structures and vibrations, from starts that learned potentials proposed, and r²SCAN+rVV10, optB88-vdW and RPBE are single points on those structures. optB88-vdW is close kin to rev-vdW-DF2, so their agreement shows little, and RPBE has no dispersion, so it binds large fragments too weakly. A star marks what is adsorbed. Each fragment is alone in its cell on a clean face, where a film that grows is crowded and rough. Energies are electronic, with no zero-point energy unless they say so. The slab is Al60Cu55, with its lowest 80 atoms held, in a cell of 1.23 nm² by 30 Å, with a dipole correction. Its k-mesh is 2×2 shifted for structures and 3×3 shifted for energies, which are extrapolated from a Gaussian smearing of 0.2 eV. Each energy had a search for lower electronic states. rev-vdW-DF2's also tested for a magnet, and the other methods have spin only where it found one. Wavenumbers are with the slab held still, so by the reduced mass the stretch of a bond to one of its atoms is too low, by up to about half where that atom is much the lighter. Reactants and products are each at their lowest found, and apart, from runs that aren't among those timed here. Atoms count as bonded within 1.22 times the sum of their covalent radii plus 0.1 Å, and hollows of different stacking aren't told apart.", "search": "The learned potential PET-MAD began 32 scans, and refined the lowest, which it also tried at 24 other places. Another learned potential climbed from 32 copies of the lowest tops. DFT tried 4 of the lowest paths, and a lower one may exist. Moves between sites and conformers are taken to be faster than the step. One calculator jumped between all these structures, which is the likely cause of any warning on its trajectory's energy.", "known_errors": ["Against 15 barriers of small molecules on Ru, Rh, Ir and NiAl, derived from measurements (three are those of functionals that match molecular beams, one of them RPBE), the mean absolute error was 0.41 eV (46% of the mean size) in rev-vdW-DF2, 0.50 (55%) in r²SCAN+rVV10, 0.35 (39%) in optB88-vdW and 0.16 (18%) in RPBE. On average rev-vdW-DF2 put the 7 from the gas 0.56 eV (77%) too low, the 5 splittings on the surface 0.29 eV (31%) too low and the 3 recombinations 0.28 eV (22%) too high. In rev-vdW-DF2, 29 differences between them of over 0.2 eV (0.87 on average) were 58% off, and 86% had the right sign. So rev-vdW-DF2 missed our pass mark (0.2 eV and 25%, with differences under 50% off and 85% right in sign). RPBE met it. Trends between faces are barely tested. No measured case had a halogen, a precursor or a large ligand, or was on Mo or a silicide.", "In all 26 whole reactions that were checked against tabulated enthalpies (of metal halides, carbonyls and RuO₄), all four methods put the way from the gaseous precursor to the film too far uphill, by a mean 1.6 to 1.9 eV a molecule (47% to 57% of the mean size). Their spread doesn't show this error, and how it's shared among the steps is unknown.", "A random 162 steps were searched again on PET-MAD alone, about three times as hard and from another seed. In rev-vdW-DF2 its top was over 0.1 eV lower (about 14% of a typical barrier) in 24, and that much higher in 11. Only 10 of the lower ones were converged saddles that lead to the products, and those were at most 0.5 eV lower.", "As a test of the program alone, VASP made r²SCAN+rVV10 single points on the same structures for 1099 steps of smaller fragments without spin. Its barriers differed from our DFT code's by a mean 0.004 eV (0.6% of their mean size), and by at most 0.03."], "outcome": "The top is a saddle that was converged on DFT's forces, with a negative curvature along its mode. DFT relaxations from its two sides gave the structures before and after it. Those could stop at 0.05 eV/Å, so either may be a shelf and no true minimum.", "top_above_the_reactants_eV": {"rev-vdW-DF2": 1.64, "r²SCAN+rVV10": 1.83, "optB88-vdW": 1.64, "RPBE": 1.15, "range": "0.68 eV, 43% of their mean size (0.19 eV without RPBE)"}, "reaction_energy_eV": {"rev-vdW-DF2": 1.01, "r²SCAN+rVV10": 1.21, "optB88-vdW": 1.05, "RPBE": 0.63, "range": "0.58 eV, 59% of their mean size (0.20 eV without RPBE)", "signs": "agree"}, "rates": {"about": "By transition-state theory, at kT/h over the highest in free energy of the top and the two sides, with no tunnelling, diffusion or count of equivalent paths. Where two fragments meet, a constant is per site, and is to be multiplied by both coverages. The adsorbate's atoms vibrate harmonically on a rigid slab, with imaginary modes and those under 50 cm⁻¹ raised to that, which understates the entropy of what is loosely bound.", "°C": [200, 300, 400], "forward": {"rev-vdW-DF2_zero_point_change_to_the_top_eV": -0.02, "rev-vdW-DF2_prefactor_over_the_top_at_300_°C_per_s": "8.5e+14", "log10_rate_constant_per_s": {"rev-vdW-DF2": [-2.4, 0.7, 2.9], "r²SCAN+rVV10": [-4.5, -1.0, 1.5], "optB88-vdW": [-2.4, 0.7, 2.9], "RPBE": [2.8, 5.0, 6.5], "range": [7.3, 6.0, 5.0], "range_without_RPBE": [2.1, 1.7, 1.4]}}, "backward": {"rev-vdW-DF2_zero_point_change_to_the_top_eV": 0.0, "rev-vdW-DF2_prefactor_over_the_top_at_300_°C_per_s": "3.4e+12", "log10_rate_constant_per_s": {"rev-vdW-DF2": [5.8, 7.0, 7.8], "r²SCAN+rVV10": [5.9, 7.1, 7.9], "optB88-vdW": [6.2, 7.3, 8.1], "RPBE": [7.0, 8.0, 8.6], "range": [1.2, 1.0, 0.8], "range_without_RPBE": [0.4, 0.3, 0.3]}}}, "in_rev-vdW-DF2": {"apart": {"Al(acac)I*": "Al to 2 Al and 1 Cu; O to 1 Al (×2); C to 1 Al", "AlI*": "Al to 3 Al and 2 Cu; I to 1 Al", "acac*": "O to 1 Al (×2)"}, "along_the_path": {"before": {"eV_against_the_top_on_the_structures_mesh": -1.17, "parting_Al1–O15_Å": 1.87, "bonded": "Al to 3 Al and 2 Cu; C to 1 Al and 1 Cu; O to 1 Al (×2)"}, "top": {"eV_against_the_top_on_the_structures_mesh": 0.0, "parting_Al1–O15_Å": 3.35, "bonded": "Al to 2 Al and 1 Cu; O to 1 Al (×2)"}, "after": {"eV_against_the_top_on_the_structures_mesh": -0.14, "parting_Al1–O15_Å": 4.45, "bonded": "Al to 2 Al and 2 Cu; O to 1 Al (×2)"}}, "at_the_top": {"bonds_to_the_slab_Å": {"Al1–Cu(s)": [2.34], "Al1–Al(s)": [2.51, 2.94], "O7–Al(s)": [1.81], "O15–Al(s)": [1.79]}, "own_bonds_Å": {"C2–C6": 1.5, "C6–O7": 1.29, "C6–C8": 1.4, "C8–C10": 1.4, "C10–C11": 1.5, "C10–O15": 1.29, "Al1–I16": 2.54}, "bader_charge_e": "not given, as its basins were doubtful", "work_function_eV": {"clean": 4.09, "with_it": 3.86}, "d_band_centre_of_the_bonded_atoms_when_clean_eV": -3.45, "largest_move_of_a_slab_atom_Å": 0.46, "wavenumbers_cm-1": "9i 17 36 42 55 57 88 93 105 111 128 164 175 182 206 328 360 402 446 490 523 618 623 794 938 944 996 1007 1010 1031 1193 1263 1339 1342 1370 1411 1412 1419 1432 1512 1524 2929 2933 2982 2985 3052 3053 3116", "structure_Å": "Al1 0.00 0.00 1.97; C2 3.16 3.90 3.83; H3 2.11 4.20 3.95; H4 3.64 4.70 3.22; H5 3.64 3.85 4.81; C6 3.23 2.61 3.07; O7 2.65 2.60 1.91; C8 3.87 1.50 3.61; H9 4.33 1.61 4.59; C10 3.92 0.22 3.04; C11 4.59 -0.92 3.73; H12 3.83 -1.68 3.98; H13 5.11 -0.61 4.64; H14 5.30 -1.41 3.04; O15 3.35 -0.05 1.92; I16 -0.06 -0.33 4.48; Al(s) -1.82 -1.03 -0.11; Cu(s) 0.64 -0.91 -0.09; Al(s) -0.36 1.78 0.23; Al(s) 2.89 3.02 0.17; Al(s) 3.10 -0.62 0.24"}}, "run_times": ["a search for a fragment's poses with the learned potential PET-MAD (131 atoms): 1,384 s on 16 vCPUs (AMD EPYC).", "a search for a step's saddles with the learned potential PET-MAD (131 atoms): 1,271 s on 16 vCPUs (AMD EPYC).", "rev-vdW-DF2 search for a saddle and its ends in our DFT code, with the learned potential PET-MAD choosing the steps, 2 runs (131 atoms): 869 to 2,718 s each on 16 vCPUs (AMD EPYC, Intel Xeon).", "rev-vdW-DF2 relaxation of a slab in our DFT code (115 atoms): 109 s on 16 vCPUs (Intel Xeon).", "rev-vdW-DF2 single point on a slab in our DFT code, with a search for lower electronic states, 3 runs (115 to 131 atoms): 36 to 857 s each on 16 vCPUs (AMD EPYC, Intel Xeon).", "r²SCAN+rVV10 single point on a slab in our DFT code, with a search for lower electronic states, 2 runs (115 to 131 atoms): 228 to 490 s each on 16 vCPUs (AMD EPYC, Intel Xeon).", "optB88-vdW single point on a slab in our DFT code, with a search for lower electronic states, 2 runs (115 to 131 atoms): 135 to 218 s each on 16 vCPUs (Intel Xeon).", "RPBE single point on a slab in our DFT code, with a search for lower electronic states, 2 runs (115 to 131 atoms): 85 to 149 s each on 16 vCPUs (AMD EPYC, Intel Xeon).", "searches for saddles and their ends with a learned potential, and not DFT (131 atoms): 13 s on one shared H100.", "rev-vdW-DF2 force constants of an adsorbate by finite differences in our DFT code, 3 runs (131 atoms): 749 to 1,592 s each on 16 vCPUs (AMD EPYC, Intel Xeon)."]}